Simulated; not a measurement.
{"formula": "TiWMnFe", "space_group": "F-43m", "property": "magnetic ground state among collinear orders", "method": {"name": "r²SCAN", "program": "dft", "known_error": "On metals of V to Ni other than oxides and halides in our tests, it told rightly whether a magnet has a net moment or is an antiferromagnet in 82 of 96, made strong magnets' net moments 14% too large on average, and gave moments to 13 of 22 that have no magnetic order. Its competing phases and elements may have used any of our builds. Put on one zero, their energies agreed within 0.13 meV per atom in nine of ten, but about one magnetic run in fifty ended in another state."}, "notes": ["The moments are spins alone, and a site's is that within a sphere whose radius is about 0.4 of its atom's shortest bond.", "The values with spin–orbit coupling rest on a further run, with no atom moved and the spins started along c. All the others leave it out.", "r²SCAN puts the magnetic metals Cr, Fe and Co too low in energy beside many of their compounds, so one that has been made can seem unstable, most of all where that element is among its competing phases.", "Plain r²SCAN's moments in the antiferromagnetic metals that we tested were about right where the measured ones are large, but 1 to 2 μB too high where those are about 2 μB or less. Plain r²SCAN also gives moments, small or large, to many metals that have no magnetic order."], "caution": "Some of these results are doubtful; see the notes after them.", "values": {"magnetic_order": "antiferromagnetic", "kind_of_order_is_decided_in_this_method": true, "net_moment_μB_per_formula_unit": 0.0, "site_moments_μB": {"Mn": [0.22, -0.22], "Fe": [1.59, -1.59]}, "with_spin_orbit": {"sizes_of_spin_moments_μB": {"Mn": 0.24, "Fe": 1.59}}, "without_it_on_the_same_k_points": {"sizes_of_spin_moments_μB": {"Mn": 0.23, "Fe": 1.58}}, "list_of_orders": [{"order": "the ground state's order (spins opposed in 2/3 of the Fe–Fe pairs at 4.20 Å and none at 5.95 Å)", "energy_meV_per_magnetic_atom": -39}, {"order": "spins opposed in half of the Fe–Fe pairs at 4.20 Å and 1/6 at 5.95 Å", "energy_meV_per_magnetic_atom": -15.2}, {"order": "parallel spins", "energy_meV_per_magnetic_atom": 0}, {"order": "spins opposed in half of the Fe–Fe pairs at 4.20 Å and all at 5.95 Å", "energy_meV_per_magnetic_atom": 46}]}, "structure": {"cell": {"a": 5.946}, "sites": [["Ti", "4a", 0, 0, 0], ["W", "4b", 0.5, 0.5, 0.5], ["Mn", "4c", 0.25, 0.25, 0.25], ["Fe", "4d", 0.75, 0.75, 0.75]], "relaxed_in": "r²SCAN", "starting_structure": "a calculated one from the Alexandria database"}, "ground_state": {"method": "r²SCAN", "program": "dft", "energy_above_hull_meV_per_atom": 124}, "notes_on_the_results": {"notes": ["By their coarse meshes of k-points, the list's energies can be several meV off.", "Spins are opposed in 2/3 of the Fe–Fe pairs at 4.20 Å and in none at 5.95 Å. The spins form alternating (100) layers, 3.0 Å apart.", "This is the lowest state found from 14 collinear starts. The list's distances and energies, per Fe, are from rougher runs with fewer k-points, on the structure relaxed from parallel spins. With the two compared states relaxed and with the full k-points, this state lies 38 meV per Fe below parallel spins. The list leaves out the state without moments, which lies at +219."]}}